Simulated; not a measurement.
{"title": "Diffusion of Cu through Ru, by vacancies", "series": ["Cu in elemental metals, on the host's site", "Guests in Ru, on the host's site"], "method": "Plane-wave PAW DFT in our DFT code, in a neutral periodic cell of the ideal crystal, of fixed size, at 0 K, with no zero-point energy or spin–orbit coupling. The learned potential PET-OMat-S 1.0 proposed starting structures, and gives none of the values. r²SCAN relaxed them with quicker settings: a 3×3×2 k-mesh, a smearing of 0.2 eV, coarser grids, larger cores for a host's late metals, and plane waves that fade out around 390 eV. r²SCAN's energies are single points at those structures, on a 6×6×5 mesh (interpolated from a coarser one) with that cutoff at 450 eV and a search for lower electronic and magnetic states, and are extrapolated from a smearing of 0.1 eV to none. PBEsol, RPBE and optB86b-vdW gave single points on the coarse mesh, with spin only where r²SCAN has moments and with those structures stretched to each one's own lattice, and take r²SCAN's correction for the mesh.", "search": "The potential found 7 forms and tried 29 paths between them. r²SCAN then made 8 relaxations, screened the saddles that could matter by single points, and made 8 climbing-image elastic bands, from bent starts. No saddle's vibrations were calculated. The search allows one vacancy, within 4.8 Å of the guest, and at most one host atom on a wrong site, so it leaves out clusters of vacancies. This is diffusion through the perfect lattice, while in a real film grain boundaries are often much faster.", "definitions": "The migration barrier is the highest saddle of the lowest path found on which the guest can travel without end, over the defect's lowest form. The pair has to travel as a whole, so the vacancy must also get round the guest, or leave it and come back. A binding energy is positive where the two attract. The activation energies are the highest saddle over the lone guest on its site, with and without the cost of making the vacancy, and hold at low temperature while few guests are paired. But where a vacancy costs less than the binding energy, most guests on these sites are paired in equilibrium, so the one with equilibrium vacancies counts from the pair, and equals the migration barrier. Clusters aren't allowed for. A guest that prefers another sort of site has to pay that difference too. A removed host atom joins the host. A relaxation volume is by how much the defect would swell the crystal at a fixed shape (which the bulk modulus also assumes), and directions are on the conventional cell's three axes.", "known_errors": "Against measurements, the main method's activation energies were 7% off on average (0.23 eV, and at worst 32% too low, for Pt in Pt) for self-diffusion in 9 metals, and 6% off on average (0.22 eV, and at worst 17% too high, for Al in Zr) for 14 solutes in Ni, W, Ti and Zr. Differences between guests in one host were off by 0.28 eV, which is 74% of their mean size, and 10 of the 11 over 0.3 eV had the right sign. That misses our mark for the differences. The barrier wasn't checked apart from the other terms. In tests, a final mesh 1.6 times as dense moved 9 barriers by 0.01 eV on average (0.4% of their size, and 0.03 eV at most), and 21 vacancies' formation energies by 0.03 eV on average (1.4% of their size, and 0.13 eV at most). Cells of twice the size moved 14 barriers by 0.09 eV on average (3.0% of their size, and 0.39 eV at most), and 12 vacancies' formation energies by 0.07 eV on average (2.3% of their size, and 0.29 eV at most). VASP in our DFT code's place moved 7 barriers by 0.01 eV on average (0.3% of their size, and 0.02 eV at most), and 4 vacancies' formation energies by 0.01 eV on average (0.3% of their size, and 0.02 eV at most). The search can miss a lower path or form. Of 53 routes that a test searched again, twice as hard and with other potentials, 4 ended with a saddle or a resting form over 0.1 eV lower, and 2 with one that much higher, by up to 23% of the barrier. Binding energies are less sure in proportion. The denser mesh moved 7 of them by 0.03 eV on average (9% of their size, and 0.06 eV at most), and the larger cells moved 10 by 0.04 eV (10%, and 0.14 eV at most).", "host": {"name": "Ru", "structure": "hexagonal close-packed", "space_group": "P6_3/mmc (194)", "r²SCAN lattice constants, Å": [2.704, 2.704, 4.263], "r²SCAN bulk modulus, GPa": 338, "supercell": "96 sites, at least 10.82 Å from their images"}, "values": {"migration barrier, eV": {"r²SCAN": 2.09, "PBEsol": 2.17, "RPBE": 1.95, "optB86b-vdW": 2.06}, "vacancy's formation energy, eV": {"r²SCAN": 2.82, "PBEsol": 3.04, "RPBE": 2.65, "optB86b-vdW": 2.93}, "activation energy with equilibrium vacancies, eV": {"r²SCAN": 4.67, "PBEsol": 4.96, "RPBE": 4.37, "optB86b-vdW": 4.76}, "binding energy of the lowest pair, eV": {"r²SCAN": 0.23, "PBEsol": 0.25, "RPBE": 0.23, "optB86b-vdW": 0.23}, "activation energy at a fixed concentration of vacancies, eV": {"r²SCAN": 1.85, "PBEsol": 1.92, "RPBE": 1.73, "optB86b-vdW": 1.82}, "r²SCAN binding energy of a pair 4.65 Å apart, partly with the quicker settings, eV": 0.05, "the path's highest hop that moves the guest": {"in which": "the guest moves 2.59 Å", "its top over the lowest pair, eV": {"r²SCAN": 1.27, "PBEsol": 1.33, "RPBE": 1.18, "optB86b-vdW": 1.25}}, "directions": "That barrier is for travel in all three dimensions.", "agreement": "r²SCAN, PBEsol, RPBE and optB86b-vdW put the migration barrier from 1.95 to 2.17 eV, a spread of 11% of r²SCAN's value."}, "rates": {"about": "Each is log₁₀ of a rate in s⁻¹, as ν exp(−E/kT) with that functional's energy. ν is 4 THz, the frequency in a sine-shaped well of the limiting hop's r²SCAN height, length and mass. That leaves out the entropy and the number of equivalent hops, which can add two or more decades, and an error of 0.1 eV is 0.75 decades at 400 °C.", "one pair's passages over the highest saddle": {"100 °C": {"r²SCAN": -15.6, "PBEsol": -16.7, "RPBE": -13.8, "optB86b-vdW": -15.2}, "400 °C": {"r²SCAN": -3.0, "PBEsol": -3.6, "RPBE": -2.0, "optB86b-vdW": -2.8}, "800 °C": {"r²SCAN": 2.8, "PBEsol": 2.4, "RPBE": 3.4, "optB86b-vdW": 2.9}}, "one guest atom's, with equilibrium vacancies": {"100 °C": {"r²SCAN": -50.4, "PBEsol": -54.4, "RPBE": -46.5, "optB86b-vdW": -51.6}, "400 °C": {"r²SCAN": -22.4, "PBEsol": -24.6, "RPBE": -20.1, "optB86b-vdW": -23.0}, "800 °C": {"r²SCAN": -9.3, "PBEsol": -10.7, "RPBE": -7.9, "optB86b-vdW": -9.7}}}, "the lowest form, in r²SCAN": {"form": "The guest is on a site of Ru, 0.03 Å from its centre. Empty site: Ru (2.6 Å from the guest).", "guest's nearest atoms' distances, Å": {"Ru": [2.62, 2.62, 2.65, 2.67, 2.67, 2.67, 2.67, 2.7, 2.7, 2.72, 2.72]}, "guest's Bader charge, e": 0.06, "guest's Bader volume, Å³": 11.6, "guest's moment, μB": 0.0, "relaxation volume, Å³": -5.3, "atoms around the guest (x y z from it, Å)": "Ru -0.01 1.54 2.12; Ru -1.34 -0.76 2.12; Ru 1.33 -0.77 -2.16; Ru 1.35 -2.30 -0.01; Ru 2.67 -0.02 -0.01; Ru -1.36 -0.77 -2.17; Ru -0.01 1.56 -2.17; Ru -1.36 -2.33 -0.01; Ru 1.34 2.34 -0.01; Ru -1.37 2.35 -0.03; Ru -2.72 0.01 -0.03"}, "the highest saddle, in r²SCAN": {"on a hop in which": "an atom of Ru moves 2.59 Å", "that atom's nearest atoms' distances, Å": {"Ru": [2.41, 2.45, 2.46, 2.91, 2.94, 3.0, 3.01], "Cu": [2.47]}, "guest's nearest atoms' distances, Å": {"Ru": [2.47, 2.54, 2.59, 2.59, 2.61, 2.62, 2.65, 2.66, 2.66, 2.75, 2.85]}, "guest's Bader charge, e": 0.02, "guest's Bader volume, Å³": 10.8, "guest's moment, μB": 0.02, "relaxation volume, Å³": -3.4, "atoms around the guest (x y z from it, Å)": "Ru 2.17 -0.41 1.13; Ru -1.20 -0.81 -2.09; Ru 0.18 1.54 -2.07; Ru -2.59 -0.02 0.07; Ru -1.15 -0.79 2.21; Ru -1.19 2.33 0.07; Ru 0.22 1.48 2.19; Ru 1.54 -0.77 -2.03; Ru -1.20 -2.38 0.09; Ru 1.54 2.27 0.09; Ru 1.48 -2.44 0.02"}, "path": {"about": "Energies here are r²SCAN's with the quicker settings, over form A, which is the lowest with the final ones. These hops can be repeated without end, and each round advances the guest by 2.13 Å along [0 0 1] on average.", "forms": {"A": {"energy, eV": 0.0, "form": "The guest is on a site of Ru, 0.03 Å from its centre. Empty site: Ru (2.6 Å from the guest)."}, "B": {"energy, eV": 0.07, "form": "The guest is on a site of Ru, 0.02 Å from its centre. Empty site: Ru (2.7 Å from the guest)."}}, "hops": [{"from": "A", "to": "B", "in which": "an atom of Ru moves 2.59 Å", "top, eV": 2.23}, {"from": "B", "to": "A", "in which": "an atom of Ru moves 2.59 Å", "top, eV": 2.23}, {"from": "A", "to": "A", "in which": "the guest moves 2.59 Å", "top, eV": 1.29}]}, "run_times": ["r²SCAN relaxation of the perfect supercell, in our DFT code (96 atoms): 94 s on 16 vCPUs (AMD EPYC).", "r²SCAN single points at the full cutoff, on the fine mesh with a search for lower electronic states, and on the coarse mesh, in our DFT code, 8 runs (95 to 96 atoms): 882 to 1,684 s each on 16 vCPUs (AMD EPYC).", "single points in PBEsol, RPBE, optB86b-vdW, in our DFT code, 4 runs (95 to 96 atoms): 179 to 1,995 s each on 8 vCPUs (AMD EPYC).", "relaxations of a reference crystal or molecule in each functional, in our DFT code, 4 runs (1 to 2 atoms): 6 to 13 s each on 8 vCPUs (AMD EPYC).", "a search for forms and paths with the learned potential PET-OMat-S 1.0, which only proposes structures (95 atoms): 91 s on 8 vCPUs (Intel Xeon).", "a stretch of the search for the lowest path, which is many r²SCAN relaxations and elastic bands, in our DFT code (95 atoms): 2,436 s on 16 vCPUs (AMD EPYC).", "a search for single sites' forms with the learned potential PET-OMat-S 1.0, which only proposes structures, 2 runs (95 to 96 atoms): 55 to 113 s each on 4 vCPUs (AMD EPYC).", "r²SCAN relaxations of one site, in our DFT code, 2 runs (95 to 96 atoms): 76 to 80 s each on 8 vCPUs (AMD EPYC)."]}